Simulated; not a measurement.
{"formula": "RuIrZn6", "space_group": "Pmm2", "property": "Bader charges", "method": {"name": "r²SCAN, with Bader's analysis of the density", "program": "our DFT code", "known_error": "In our tests on over 100 crystals, our DFT code's and VASP's mean charges of an element differed by 0.01 e in the median, and by about 0.3 e at most, in perchlorates, where our DFT code's match a calculation with all the electrons."}, "notes": ["Sites are numbered by element in the order of the structure's list, and are given only where an element's atoms differ by 0.05 e or more.", "A Bader charge is not an oxidation state: in a salt it's usually smaller, and in an alloy it also counts how the atoms share the space.", "Our own script averages the atoms' charges, and gives any maximum of the density on a bond between two like atoms of a non-metal or metalloid to those atoms.", "Electrons between the atoms, as in an electride, count as an atom's unless the density has a maximum there.", "The values leave out spin–orbit coupling."], "values": {"mean_charges_e": {"Ru": -0.64, "Ir": -1.07, "Zn": 0.29}, "charges_of_unlike_sites_e": {"Zn1": 0.3, "Zn2": 0.33, "Zn3": 0.27, "Zn4": 0.27}, "mean_basin_volumes_Å3": {"Ru": 17.6, "Ir": 19.9, "Zn": 11.8}}, "structure": {"cell": {"a": 4.25, "b": 5.255, "c": 4.85}, "sites": [["Ru", "1a", 0, 0, 0], ["Ir", "1d", 0.5, 0.5, 0.3231], ["Zn", "1b", 0, 0.5, 0.0104], ["Zn", "1c", 0.5, 0, 0.3072], ["Zn", "2g", 0, 0.2443, 0.5046], ["Zn", "2h", 0.5, 0.2526, 0.8199]], "relaxed_in": "r²SCAN", "starting_structure": "a calculated one from the Open Quantum Materials Database"}, "ground_state": {"method": "r²SCAN", "program": "our DFT code", "energy_above_hull_meV_per_atom": 28, "magnetic_order": "none"}, "run_times": {"this_property": ["Our DFT code, r²SCAN single point with Bader charges (8 atoms, 784 k-points): 65 s on 4 vCPUs (AMD EPYC)."]}}